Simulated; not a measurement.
{"formula": "YPd2Sb", "space_group": "Fm-3m", "property": "relaxed structure and formation energy", "method": {"name": "r²SCAN", "program": "dft", "known_error": "On compounds other than oxides and halides in our tests, it missed measured formation enthalpies by 0.06 eV per atom and volumes by 1.6% on average. Its competing phases and elements may have used one too. Put on one zero, their energies agreed within 0.13 meV per atom in nine of ten, but about one magnetic run in fifty ended in another state."}, "notes": ["A learned potential took the relaxation's first steps, and DFT finished it. No distortion of lower symmetry was looked for, except any that an order of spins or orbitals brings, so the crystal may be unstable against one.", "The values with spin–orbit coupling rest on a further run, with no atom moved. All the others leave it out.", "The hull is built from a list of measured and predicted phases of these elements, in the same method. Most of those were relaxed by a learned potential and then loosely by DFT, which in a few left the potential's cell as it was.", "In our tests the cohesive energies of 22 transition metals missed by 0.4 eV per atom on average, and a compound carries its elements' errors in proportion.", "The states at the Fermi level are averaged over about 0.1 eV.", "Our list of phases has no other structure of this formula, so none was compared.", "The relaxed crystal is itself among the listed phases, one from the Materials Project."], "caution": "Some of these results are doubtful; see the notes after them.", "values": {"formation_energy_eV_per_atom": -0.893, "energy_above_hull_meV_per_atom": 120, "cohesive_energy_eV_per_atom": 4.61, "band_gap_eV": 0.0, "states_at_fermi_level_per_eV_per_atom": 0.29, "unenhanced_sommerfeld_coefficient_mJ_per_K2_per_mol_of_atoms": 0.68, "density_g_per_cm3": 9.05, "volume_Å3_per_atom": 19.42, "magnetic_order": "none", "formation_energy_with_spin_orbit_eV_per_atom": -0.885, "band_gap_with_spin_orbit_eV": 0.0, "states_at_fermi_level_with_spin_orbit_per_eV_per_atom": 0.3, "dimensions_of_bonding": 3, "is_polar": false, "nearest_neighbours_Å": {"Pd–Sb": 2.93, "Y–Pd": 2.93}, "neighbours": {"Y": "8 Pd at 2.93 Å and 6 Sb at 3.39 Å", "Pd": "4 Sb at 2.93 Å, 4 Y at 2.93 Å and 6 Pd at 3.39 Å", "Sb": "8 Pd at 2.93 Å and 6 Y at 3.39 Å"}, "lowest_mixture_of_other_formulas": [{"formula": "YPdSb", "space_group": "F-43m", "share_of_atoms": 0.572, "formation_energy_eV_per_atom": -1.244, "structure_is_from": "the Materials Project"}, {"formula": "Y3Pd13Sb2", "space_group": "P4/mmm", "share_of_atoms": 0.355, "formation_energy_eV_per_atom": -0.755, "structure_is_from": "our own calculations"}, {"formula": "Pd8Sb3", "space_group": "R-3c", "share_of_atoms": 0.072, "formation_energy_eV_per_atom": -0.45, "structure_is_from": "the Materials Project"}], "energy_above_that_mixture_meV_per_atom": 120}, "structure": {"cell": {"a": 6.773}, "sites": [["Y", "4a", 0, 0, 0], ["Pd", "8c", 0.25, 0.25, 0.25], ["Sb", "4b", 0.5, 0.5, 0.5]], "relaxed_in": "r²SCAN", "before_relaxation": {"source": "a calculated one from the Materials Cloud three-dimensional crystals database, as copied in the data set Massive Atomic Diversity", "space_group": "Fm-3m", "cell": {"a": 6.703}, "sites": [["Y", "4a", 0, 0, 0], ["Pd", "8c", 0.25, 0.25, 0.25], ["Sb", "4b", 0.5, 0.5, 0.5]]}}, "notes_on_the_results": {"notes": ["In a separate calculation of its elastic constants at 0 K, a strain lowered the structure's energy, so it came out mechanically unstable. These values are for it undistorted.", "The formation energy is relative to hcp Y (ferromagnetic in r²SCAN, unlike the real metal; the moments lower it by about 40 meV per atom), fcc Pd (ferromagnetic in r²SCAN, unlike the real metal; the moments lower it by about 10 meV per atom) and rhombohedral Sb.", "No lower state came from starting with parallel spins.", "Its electrons could fill whole bands, but these overlap the next by at least 0.80 eV."]}, "run_times": {"relaxation_and_ground_state": ["r²SCAN single point, 4 runs (4 atoms): from 5 s (5×5×5 k-mesh, spin-polarised) to 6 s (432 k-points, spin-polarised, light settings) on 4 vCPUs (AMD EPYC), summing to 21 s.", "r²SCAN relaxation, 2 runs (4 atoms): 7 s (8×8×8 k-mesh, 4 steps) and 11 s (14×14×14 k-mesh, 5 steps) on 4 vCPUs (AMD EPYC).", "r²SCAN single point with band energies, 4 runs (4 atoms, 8×8×8 k-mesh): from 4 s (bands at 23 k-points) to 8 s (bands at 300 k-points) on 4 vCPUs (AMD EPYC), summing to 24 s.", "r²SCAN single point with density of states (4 atoms, 12×12×12 k-mesh): 8 s on 4 vCPUs (AMD EPYC).", "r²SCAN+SOC single point with density of states (4 atoms, 12×12×12 k-mesh): 10 s on 16 vCPUs (AMD EPYC).", "Together these used 7.4 vCPU-minutes."]}}